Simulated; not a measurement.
{"formula": "MgSiO3", "space_group": "P2_1/c", "property": "barrier to an ion's migration", "of": {"ion": "Mg", "charge": 2, "mechanism": "vacancy", "path": "the easiest"}, "method": {"name": "r²SCAN in a supercell, on paths from nudged elastic bands in the learned potential PET-MAD", "program": "The DFT code, with UPET 0.3.1 and ASE 3.30 for the paths", "known_error": "For doubly charged ions in crystals without moments we have compared only four barriers with measurements, which plain r²SCAN missed by 0.1 to 0.3 eV, three of them too low."}, "notes": ["The barrier is the least energy, above the lowest form of one isolated vacancy, at which the hops that were found join into an endless path. The energy to make the vacancy, its binding to other defects, and zero-point motion are left out.", "The supercell has 80 atoms and repeats every 9.6 Å, with the crystal's lattice held. The vacancy is made by removing Mg²⁺, against a uniform background charge, so no polaron goes with it.", "The potential's own figures and the size corrections come from structures that the learned potential PET-MAD relaxed and DFT didn't. The potential was trained on r²SCAN, and has no notion of charge.", "Each energy has its own size correction, for the strain between the defect and its periodic copies, which the potential finds in a cell of 320 atoms. By a sum over point charges, the charge's interaction with its copies makes the barrier too high by about 0.6 eV divided by the static permittivity, which wasn't calculated.", "An element's sites are numbered in the order in which the structure lists them.", "The search follows a limited number of forms and hops, and can miss a lower path.", "Fixed settings of the search for hops, unless a run says otherwise: BFGS relaxes the defect's forms to 0.015 eV/Å or for 150 steps, whichever comes first. Each hop is first relaxed halfway along, in up to 5 of the roomiest ways past the atoms in between. Only hops that may bear on a barrier, and a few more, get a band, by one of those ways. Another way gets one only if its middle lies below that band's top, so a lower way can be missed. A band starts with 5 to 9 images between its ends, and has springs of 1 eV/Å² and the improved tangent. FIRE moves it to 0.3 eV/Å or for 25 steps, and then, with its top image climbing and looser limits for the others, to 0.04 eV/Å or for 80 steps. A band that passes a resting place is split there. A top image that hasn't settled is then moved on its own, by BFGS. A hop is given up if its ends relax to other places, if over 0.12 eV/Å is left on its top image, or if an atom jumps over 2.2 Å between images. In a larger cell BFGS relaxes each form and saddle to 0.01 eV/Å or for 110 steps, with a saddle kept from moving along its band. Any band still running 120 minutes into the search is stopped, and so is any relaxation at 180 minutes.", "Fixed settings of DFT's correction of a hop: it takes up to 10 quasi-Newton steps, which start from the potential's force constants and move no atom over 0.2 Å. They end once the next is predicted to change the energy by under 0.02 eV, or 0.06 after the last that is allowed, and that change is added. A saddle whose first forces reach 0.15 eV/Å (rms) is also tested by a step off it, if any step is left.", "The remaining notes are on the crystal's structure and ground state.", "The gap in r²SCAN is typically 20 to 30% too narrow, by our tests."], "structure": {"cell": {"a": 9.375, "b": 8.81, "c": 5.166, "beta": 103.28}, "sites": [["Mg", "4e", 0.2441, 0.0127, 0.4573], ["Mg", "4e", 0.2489, 0.6536, 0.4652], ["Si", "4e", 0.0536, 0.1629, 0.825], ["Si", "4e", 0.4567, 0.159, 0.2527], ["O", "4e", 0.1057, 0.193, 0.1543], ["O", "4e", 0.1239, 0.6604, 0.7474], ["O", "4e", 0.1344, 0.0176, 0.7447], ["O", "4e", 0.3665, 0.6604, 0.1797], ["O", "4e", 0.3769, 0.5009, 0.6979], ["O", "4e", 0.3938, 0.2185, 0.5115]], "relaxed_in": "r²SCAN", "starting_structure": "a measured one from the Crystallography Open Database"}, "values": {"barrier_eV": 1.29, "path_crosses_the_crystal": "along c", "hops_calculated_in_DFT": [{"between": "Mg1 and Mg2", "length_Å": 3.0, "saddle_above_the_lowest_form_eV": 1.23}, {"between": "Mg1 and Mg2", "length_Å": 2.94, "saddle_above_the_lowest_form_eV": 1.29}], "neighbours_of_the_moving_ion": {"at_the_limiting_saddle": "3 O at 1.86 to 2.13 Å, 2 more O at 2.43 to 2.63 Å and 3 Si at 2.76 to 3.00 Å", "nearest_other_atom_there": "O at 2.84 Å", "nearest_O_there_had_they_not_moved": "1.48 to 2.14 Å", "nearest_O_when_it_is_on_its_lattice_site": "6 at 2.01 to 2.17 Å"}, "size_correction_in_the_barrier_eV": -0.19, "by_the_learned_potential_alone": {"barrier_eV": 1.28, "energies_along_the_limiting_hop_without_size_correction_eV": [0.01, 0.49, 1.11, 1.33, 1.47, 1.21, 0.88], "limiting_hop_bows_by_Å": 0.5}}, "ground_state": {"method": "r²SCAN", "program": "dft", "energy_above_hull_meV_per_atom": 0, "magnetic_order": "none"}, "notes_on_the_results": {"notes": ["As the potential relaxes it, without DFT, the vacancy is lowest at Mg1. It is 0.81 eV higher at Mg2.", "On the potential's vacancy and saddle, r²SCAN found forces of 0.26 eV/Å (rms). Relaxing them in r²SCAN moved atoms by up to 0.06 Å. That took 2 steps for the vacancy and 1 step for the saddle.", "Of 17 candidate hops, the potential has a finished band for 10. With no correction for the cell's size, it has the limiting hop's top at 1.47 eV. The lowest hops that this calculation left to the potential are one from Mg1 to Mg2, of 3.16 Å along b, with its top at 2.14 eV; one from Mg2 to Mg2, of 3.09 Å in the bc plane, at 2.66 eV; one from Mg1 to Mg1, of 4.70 Å, at 3.02 eV. Those with no finished band include one from Mg1 to Mg1, of 4.92 Å along ⟨011⟩, whose roughly relaxed middle lies at 4.27 eV.", "By the potential alone, on structures that it relaxed and with its size corrections, joining hops into one network in the bc plane takes 1.6 eV more than its own easiest path.", "Joining hops into one network in all three directions takes 3.36 eV, by a calculation that rests partly on structures which only the potential relaxed.", "In the supercell the potential has 1.47 eV for the saddle that limits its own easiest path, and on the same structures, with no atom moved, a second potential, PET-OMat, has 1.56 eV."]}, "run_times": {"this_property": ["The learned potential PET-MAD, relaxations and nudged elastic bands for a vacancy's hops, then single points of the smaller cell in PET-OMat (79 atoms, at least 10 paths, minima and saddles relaxed again with 319 atoms): 16 min on 16 vCPUs (Intel Xeon).", "The learned potential PET-MAD, finite-difference Hessian to precondition DFT's steps, 3 runs (79 atoms): 63 to 80 s each on 4 vCPUs, summing to 3.7 min.", "r²SCAN single point, 9 runs (79 atoms, 1 k-point, charged cell): 16 to 22 s each on 4 vCPUs (AMD EPYC), summing to 2.8 min.", "Together these used 4.6 vCPU-hours."]}}